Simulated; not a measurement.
{"formula": "TlMnAs3S6", "space_group": "P31c", "property": "surface energy and band edges", "of": {"face": "(2 1 -3 0)", "terminations": ["2 S (out of As2S5), with As at 1.32 Å, As (out of AsS) at 1.58 Å, half a plane of S at 2.69 Å, 3 S (out of As2S5) at 3.17 Å, Tl at 3.56 Å, half a plane of S at 4.29 Å, As at 4.55 Å, 2 Mn at 4.64 Å, As (out of AsS) at 4.80 Å and AsS at 5.06 Å beneath it as cut", "S (out of AsS), with half a plane of S at 0.44 Å, As at 0.68 Å, As2S2 (out of As2S5) at 1.55 Å, S at 1.79 Å, half a plane of S at 2.04 Å, Tl at 2.24 Å, AsS at 2.88 Å, S (out of AsS) at 3.22 Å, 2 Mn at 3.31 Å, 2 S at 3.66 Å, As at 3.91 Å, Tl at 4.39 Å, As2S3 (out of As2S5) at 4.79 Å and S at 5.01 Å beneath it as cut"]}, "method": {"name": "r²SCAN on a slab", "program": "dft"}, "notes": ["The cut isn't flat, but goes round some atoms.", "The cut breaks 10.7 Tl–S (3.20 to 3.64 Å) bonds per nm², for the two new faces together.", "The slab's two sides differ, so its energy and stress are their means, and any pair of numbers is in the order of the terminations.", "The slab is bare and stoichiometric. A learned potential (PET-OMat) chose its cut and starting positions, from which r²SCAN relaxed it, with its middle held.", "The values leave out spin–orbit coupling.", "The remaining notes are on the crystal's structure and ground state.", "r²SCAN can choose the wrong magnetic order, or give one to a crystal that really has none."], "caution": "Some of these results are doubtful; see the notes after them.", "values": {"mean_surface_energy_J_per_m2": null, "ionisation_energy_eV": null, "electron_affinity_eV": null}, "structure": {"cell": {"a": 9.848, "c": 6.467}, "sites": [["Tl", "2b", "1/3", "2/3", 0], ["Mn", "2a", 0, 0, 0.2302], ["As", "6c", 0.0784, 0.3686, 0.4336], ["S", "6c", 0.0344, 0.4966, 0.7033], ["S", "6c", 0.1163, 0.2402, 0.9823]], "relaxed_in": "r²SCAN", "starting_structure": "a measured one from the Crystallography Open Database", "slab": {"atoms": 132, "thickness_A": 19.3, "surface_cell": {"a": 6.47, "b": 26.05, "gamma": 90.0}}}, "ground_state": {"method": "r²SCAN", "program": "dft", "energy_above_hull_meV_per_atom": 4, "magnetic_order": "antiferromagnetic"}, "notes_on_the_results": {"notes": ["More than 3.5 Å below the face, neighbouring atoms move 0.5 Å against each other as the slab relaxes, so it may no longer be a piece of this crystal. So its figures are unreliable, and none is given as a value.", "The remaining notes are on the crystal's structure and ground state.", "Without a U, the gap in r²SCAN of a compound with moments on an open d shell can be several times too narrow."], "on_the_method": {"known_error": "None applies, since it gives no value."}}, "run_times": {"this_property": ["The learned potential PET-OMat, first guess at the structure, which DFT may not use (44 atoms): 8 s on 4 vCPUs (Intel Xeon).", "The learned potential PET-OMat, screening and relaxations of candidate slabs, 4 runs: from 79 s (at most 96 atoms, 1 face) to 6.3 min (at most 200 atoms, 6 faces) on 16 vCPUs (AMD EPYC), summing to 15 min.", "r²SCAN relaxation in a fixed cell, 6 runs (spin-polarised, cell with vacuum): from 46 s (44 atoms, 6 k-points, 6 steps) to 13 min (132 atoms, 4 k-points, 8 steps) on 16 vCPUs, summing to 27 min.", "r²SCAN single point, 15 runs (spin-polarised): from 12 s (44 atoms, 4 k-points, cell with vacuum) to 6.6 min (88 atoms, 10 k-points, cell with vacuum) on 16 vCPUs, summing to 41 min.", "r²SCAN single point with band energies, 4 runs (spin-polarised): from 18 s (44 atoms, 8 k-points, bands at 1 k-point) to 22 min (132 atoms, 10 k-points, bands at 11 k-points, cell with vacuum) on 16 vCPUs, summing to 37 min.", "HSE06 single point with band energies (44 atoms, 6 k-points, bands at 4 k-points, spin-polarised): 4.2 min on 32 vCPUs (Intel Xeon).", "HSE06 single point, 2 runs (spin-polarised, cell with vacuum): 4.1 min (44 atoms, 4 k-points) and 19 min (88 atoms, 3 k-points) on 16 vCPUs (Intel Xeon).", "Together these used 40 vCPU-hours.", "These runs were for 3 cuts of its faces together."]}}